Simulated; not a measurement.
{"formula": "Fe14O15", "space_group": "P-1", "property": "electric field gradients and quadrupole couplings", "method": {"name": "r²SCAN+U (U = 2.5 eV on Fe)", "program": "dft", "known_error": "In our tests on 74 crystals, none a known magnet or with a U, 83 quadrupole couplings lay typically 10% from the measured ones, but small ones can be far off, and in four salts with nearly degenerate d orbitals Fe's Mössbauer splittings were mostly 1.6 to 3 times too large."}, "notes": ["The gradients are for atoms at rest. Vzz is the tensor's principal value of largest size. A coupling is the size of eQVzz/h, for the isotope's tabulated quadrupole moment Q (Stone, IAEA, INDC(NDS)-0833, 2021). A site's number counts its element's sites in the structure's order.", "The gradients are those of the magnetic state, whose order, uneven filling of the orbitals or slight distortion can give a site a gradient or an asymmetry that the structure's symmetry forbids. Where it makes a site's atoms differ, the largest is given. An NQR line leaves out the hyperfine field of that order, which would split it.", "The remaining notes are on the crystal's structure and ground state.", "In our tests on oxides, the gap in r²SCAN with a U missed measured ones by 0.5 eV on average, and was about as often too wide as too narrow.", "r²SCAN+U can choose the wrong magnetic order, or give one to a crystal that really has none.", "With a U, an order of the d orbitals can distort a crystal far more than it really does."], "caution": "Some of these results are doubtful; see the notes after them.", "structure": {"cell": {"a": 6.807, "b": 6.823, "c": 8.019, "alpha": 114.44, "beta": 114.88, "gamma": 90.29}, "sites": [["Fe", "2i", 0.0416, 0.431, 0.6764], ["Fe", "2i", 0.1194, 0.304, 0.0007], ["Fe", "2i", 0.1605, 0.1682, 0.3208], ["Fe", "2i", 0.2441, 0.0412, 0.6729], ["Fe", "2i", 0.3023, 0.8813, 0.9974], ["Fe", "2i", 0.3706, 0.7602, 0.3264], ["Fe", "2i", 0.4302, 0.6312, 0.6736], ["O", "1a", 0, 0, 0], ["O", "2i", 0.0914, 0.8851, 0.3464], ["O", "2i", 0.112, 0.7311, 0.6503], ["O", "2i", 0.1723, 0.6104, 0.9893], ["O", "2i", 0.263, 0.4572, 0.333], ["O", "2i", 0.3322, 0.3256, 0.6382], ["O", "2i", 0.3756, 0.1692, 0.9831], ["O", "2i", 0.4564, 0.0817, 0.3306]], "relaxed_in": "r²SCAN+U (U = 2.5 eV on Fe)", "starting_structure": "a calculated one from the Materials Project"}, "values": {"sites": {"Fe1": {"Vzz_1e21_V_per_m2": 14.9, "asymmetry": 0.1}, "Fe2": {"Vzz_1e21_V_per_m2": 13.3, "asymmetry": 0.11}, "Fe3": {"Vzz_1e21_V_per_m2": -0.88, "asymmetry": 0.41}, "Fe4": {"Vzz_1e21_V_per_m2": 13.9, "asymmetry": 0.26}, "Fe5": {"Vzz_1e21_V_per_m2": 13.1, "asymmetry": 0.15}, "Fe6": {"Vzz_1e21_V_per_m2": 15.2, "asymmetry": 0.11}, "Fe7": {"Vzz_1e21_V_per_m2": 15.5, "asymmetry": 0.07}, "O1": {"Vzz_1e21_V_per_m2": 2.23, "asymmetry": 0.15, "Vzz_axis": "towards a neighbouring Fe", "isotope": "17O", "quadrupole_coupling_size_MHz": 1.38, "highest_NQR_line_MHz": 0.412}, "O2": {"Vzz_1e21_V_per_m2": 0.83, "asymmetry": 0.66, "Vzz_axis": "at 28° to its shortest bond (to Fe)", "isotope": "17O", "quadrupole_coupling_size_MHz": 0.512, "highest_NQR_line_MHz": 0.143}, "O3": {"Vzz_1e21_V_per_m2": -0.97, "asymmetry": 0.98, "isotope": "17O", "quadrupole_coupling_size_MHz": 0.598, "highest_NQR_line_MHz": 0.159}, "O4": {"Vzz_1e21_V_per_m2": -2.28, "asymmetry": 0.18, "Vzz_axis": "towards a neighbouring Fe", "isotope": "17O", "quadrupole_coupling_size_MHz": 1.41, "highest_NQR_line_MHz": 0.421}, "O5": {"Vzz_1e21_V_per_m2": -1.68, "asymmetry": 0.97, "isotope": "17O", "quadrupole_coupling_size_MHz": 1.04, "highest_NQR_line_MHz": 0.277}, "O6": {"Vzz_1e21_V_per_m2": -1.21, "asymmetry": 0.23, "Vzz_axis": "at 89° to its shortest bond (to Fe)", "isotope": "17O", "quadrupole_coupling_size_MHz": 0.752, "highest_NQR_line_MHz": 0.223}, "O7": {"Vzz_1e21_V_per_m2": -2.12, "asymmetry": 0.37, "Vzz_axis": "towards a neighbouring Fe", "isotope": "17O", "quadrupole_coupling_size_MHz": 1.31, "highest_NQR_line_MHz": 0.384}, "O8": {"Vzz_1e21_V_per_m2": 1.56, "asymmetry": 0.53, "Vzz_axis": "towards a neighbouring Fe", "isotope": "17O", "quadrupole_coupling_size_MHz": 0.963, "highest_NQR_line_MHz": 0.275}}}, "ground_state": {"method": "r²SCAN+U", "program": "dft", "energy_above_hull_meV_per_atom": 29, "magnetic_order": "antiferromagnetic"}, "notes_on_the_results": {"notes": ["By Löwdin's projections, O1's p orbital along the axis of Vzz holds 1.72 electrons, and the two across it 1.77 each on average; O4's p orbital along the axis of Vzz holds 1.80 electrons, and the two across it 1.74 each on average; O7's p orbital along the axis of Vzz holds 1.79 electrons, and the two across it 1.74 each on average. These counts move charge from anions to cations, so they compare only between sites with like neighbours, and to about 0.03 electron. In our tests an imbalance of under 0.2 electron followed the gradient poorly.", "Where the asymmetry is near 1, Vzz's sign and axis say little.", "The remaining notes are on the crystal's structure and ground state.", "The crystal's relaxation began in space group I4/m with 29 atoms in the primitive cell, and didn't keep that symmetry.", "The lowest calculated mixture of competing phases rests on the fitted energy of Fe, with which that metal's compounds are usually off by 0.1 eV for each of its atoms, and seldom by over 0.3. Alloys and other metal-rich compounds of Fe are left out in r²SCAN+U, and one of them might lower the mixture.", "The electrons with a U may settle in several states, and this is the lowest that a search found in this cell."]}, "run_times": {"this_property": ["r²SCAN+U single point with electric field gradients (58 atoms, 80 k-points, spin-polarised): 3.9 min on 16 vCPUs (AMD EPYC).", "r²SCAN+U single point (58 atoms, 80 k-points, spin-polarised): 9.2 min on 16 vCPUs (AMD EPYC).", "Together these used 3.5 vCPU-hours."]}}